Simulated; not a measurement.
{"subject": "diamond with Bi on 1.56% of the C sites (2.8×10²¹ cm⁻³)", "series": ["Dopants on 1.56% of the C sites of diamond (2.8×10²¹ cm⁻³)", "Bi in diamond"], "host": {"name": "diamond", "space_group": "Fd-3m", "conventional_vectors_ang": {"a": [3.56, 0.0, 0.0], "b": [0.0, 3.56, 0.0], "c": [0.0, 0.0, 3.56]}, "about": "Its lattice was relaxed beforehand in our DFT code, with r²SCAN.", "conduction_edge_at": "0.73 of the way from Γ to X", "valence_edge_at": "Γ"}, "cell": {"about": "One neutral dopant in a periodic cell with the undoped lattice, so the dopants form an ordered array, all of them substitutional, with no pairs, clusters or compensating defects. It doesn't show whether so much can be dissolved, or how much of it would be active in a real sample. In particular, one neutral dopant can't form a negative DX centre by taking another's electron.", "formula": "C63Bi", "nearest_dopants_apart_ang": 7.1, "vectors_ang": [[7.119, 0.0, 0.0], [0.0, 7.119, 0.0], [0.0, 0.0, 7.119]]}, "structure": {"method": "r²SCAN in VASP 6.6.1 (our patched build), on a k-mesh of 4×4×4, shifted off Γ, with our own optimiser. PBEsol first relaxed 6 starts with no symmetry in a cell of 64 atoms: the dopant on its site, with its neighbours moved out or in, with a bond broken in either of two ways, and shaken. r²SCAN then relaxed the lowest few there, each with the symmetry that it nearly had, and the best once more with no symmetry and a bond stretched. A form with less symmetry is taken only if it's lower by about 0.03 eV. In r²SCAN, a dopant whose valence differs from the replaced atom's began with a moment, and unless one is given lost it, or was lower without it. A hybrid's own relaxation, which wasn't run, might trap a carrier that this leaves free. On a k-mesh of 6×6×6, shifted off Γ, the best form's forces were large, so it was relaxed again there.", "site": "C site, beside 4 C", "point_group": "-43m", "keeps_the_site's_symmetry": true, "dopant's_move_ang": 0.0, "bonds_ang": ["C 1.931", "C 1.931", "C 1.931", "C 1.931"], "the_replaced_atom's_bonds_ang": ["C 1.541", "C 1.541", "C 1.541", "C 1.541"], "atoms_near_the_dopant_ang": ["Bi 0.000 0.000 0.000", "C -1.115 -1.115 -1.115", "C -1.115 1.115 1.115", "C 1.115 -1.115 1.115", "C 1.115 1.115 -1.115", "C -0.029 1.841 1.841", "C 0.029 1.841 -1.841", "C 0.029 -1.841 1.841", "C -0.029 -1.841 -1.841", "C 1.841 -0.029 1.841", "C 1.841 0.029 -1.841", "C 1.841 1.841 -0.029", "C 1.841 -1.841 0.029", "C -1.841 0.029 1.841", "C -1.841 -0.029 -1.841", "C -1.841 1.841 0.029", "C -1.841 -1.841 -0.029", "C 2.679 0.889 0.889", "C -0.889 -2.679 0.889", "C -0.889 0.889 -2.679", "C 0.889 2.679 0.889", "C 0.889 -2.679 -0.889", "C 0.889 -0.889 -2.679", "C 0.889 0.889 2.679", "C 2.679 -0.889 -0.889", "C -2.679 -0.889 0.889", "C -2.679 0.889 -0.889", "C -0.889 2.679 -0.889", "C -0.889 -0.889 2.679"]}, "lattice_strain": {"method": "r²SCAN in VASP 6.6.1 (our patched build): the doped cell's stress, less the undoped cell's and corrected for the plane waves' cutoff and the forces left on its atoms, over the host's stiffness. This is the strain that would free the cell, to first order, averaged over the dopant's orientations. It includes the free carriers' own effect. The bands below are at the undoped lattice, and the gap's further change is the undoped host's under this strain, in r²SCAN.", "known_error": "Against measured lattices, for 17 dopants in Si, Ge, diamond, GaAs, GaSb and two oxides, the median error in the strain over the dopants' density was 0.25 Å³, or 9%, with every sign right, which passed our check. In those oxides, Nb's in SrTiO₃ was 1% too large, and Sn's in In₂O₃ 37% too small. It has no layered host.", "mean_linear_strain_percent": 1.949, "linear_strain_over_the_dopants'_density_ang3": 7.03, "gap's_further_change_eV": -0.135}, "bands": {"method": "Each method is a self-consistent run in VASP 6.6.1 (our patched build) on the structure above, with a Gaussian smearing of 0.08 eV and no spin–orbit coupling. Our own script unfolds its orbitals by projecting them on the host's Bloch states. A doped cell's band edge is where most of the weight of the host's edge state has gone, so the dopant's own states may lie in the gap beyond it. Where the dopant splits degenerate states, an edge or valley is the mean of those that fold onto one k-point of the cell. Changes are from the same cell with no dopant, and an edge's own shift is against the mean potential at the cores of the host's atoms beyond the dopant's neighbours. A share on an atom is that of the weight within all the atoms' spheres. Carriers count as free where over half of their orbital (or 35%, if that gives a whole number of them) lies on the host's few states nearest the edge, or nearly all on its nearest dozen, and the edge itself holds some. Two filled orbitals that share one such state evenly count as one. The plane waves reach 430 eV, with the PAW files Bi_d_GW and C_GW. The undoped host's Fermi surface for that many carriers comes from fine k-meshes of its primitive cell, in the same method, at 0 K, and gives the rigid bands' values. The unfolded band's shift and slope at 2 pairs of k-points then give the values with the dopant, and those with the same carriers in a uniform background in its place. Those points lie away from the array's Bragg planes, on HSE06's surface for the nearest of 0.5, 1, 2 or 3 carriers in the cell. An ordered array also slows an orbital just by mixing in the host's states that it folds nearby, as a random alloy wouldn't. So the slope is divided by that which the same mixture of up to 14 of the nearest would have in the rigid bands. The Fermi level and the edges keep the array's repulsion between those states, except among nearly level ones, whose mean is taken. The optical mass is ne²/ε₀ωp², with ωp unscreened, so a measured plasma edge lies lower by about √ε∞. It has no enhancement by phonons. None of these functionals has the carriers' dynamical screening, which narrows a real doped crystal's gap, and only the hybrid has part of their exchange. The array folds host states near the conduction edge onto each other, and the dopant's self-consistent potential mixes them. The scattering potential is the root-mean-square matrix element between those that first become nearly level, about 0.00 eV from the edge and 0.88 Å⁻¹ apart, times the cell's volume. Where a second band is nearly level at the same wavevector, the mean includes the element with it too, which may be zero by symmetry. In the Born approximation the rate of scattering between them goes as its square. It isn't a mobility, and says nothing of scattering between other states. It's left out where the dopant mixes them strongly with further levels. Levels are from the doped cell's valence edge, and their ranges are over the k-points that were run. The dopant's own are the states with over a quarter of their weight on it, within the energies that were looked at. For these levels, an edge that isn't well defined is taken as the undoped cell's, aligned by the potential at the cores, or, in a cell with no free carriers or partly filled band, as its lowest empty level, if that is higher.", "known_error": "The masses missed our check against measured plasma energies: for 10 pairs of host and dopant, HSE06's median error was 32%, and the meta-GGAs' 19 to 34%. In HSE06, Mo in In₂O₃ got no mass, and counts as a miss. P in Ge was within 1%, Sn in In₂O₃ about 10% too light, C in GaAs 45% too heavy, and Nb in SrTiO₃ 65% too light. Two labs' masses for Al in ZnO themselves differ by a factor of 1.8. The rise of the absorption edge, or of the Fermi level over the valence edge, missed our check: for 10 donors in oxides and GaN, HSE06's was always above the measured one, by a median of 0.24 eV, or 82%, and the meta-GGAs' by 0.23 to 0.29 eV. It had the right order in 39 of the 41 pairs of one lab's samples that differ by over 0.05 eV. The gap's narrowing by carriers missed our check: for Si in β-Ga₂O₃ and Zn in GaAs, HSE06 gave only about 12% of that inferred from measurements, and the meta-GGAs about 5%. Which of a dopant's carriers are bound, and its own levels, weren't checked against measurements, and one dopant in a cell can't be a mixture of charge states. Mo on 6.25% of In₂O₃'s In sites has no free electrons here in HSE06, though measured Mo-doped films have 2 to 5×10²⁰ cm⁻³. In our tests on F in ZnO and Al in Si, a cutoff of 620 eV with finer grids moved the meta-GGAs' change of gap, Fermi level and mass by at most 1%. For Al in 54 atoms of Si, a finer k-mesh moved HSE06's by 3%, 1% and under 1%. The array's shape matters. For 147 dopants in two shapes of cell, scaled to one concentration, r²SCAN's change of gap differed by a median of 0.012 eV (28% of it), and for one in ten by over 0.04 eV, or more than its own size. Between two shapes of cell, for 120 donors and acceptors in r²SCAN, the dopant's effect on the Fermi level differed by a median of 0.006 eV (2% of its depth), and for one in ten by over 0.04 eV (9%). Its effect on the mass differed by under 4% of the mass for nine in ten.", "HSE06, a screened hybrid": {"k_mesh": "3×3×3, through Γ", "spin": "It was run without spin.", "outcome": "Each dopant gives 1 free electron to the host's conduction band, or 2.8×10²¹ cm⁻³.", "undoped_gap_eV": 5.295, "gap_change_eV": -0.593, "conduction_edge": {"shift_eV": -0.293, "weight_kept_percent": 84, "on_the_dopant_percent": 14.0, "split_between": [{"shift_eV": -0.367, "weight_percent": 38}, {"shift_eV": -0.231, "weight_percent": 46}, {"shift_eV": 0.298, "weight_percent": 7}]}, "valence_edge": {"shift_eV": 0.301, "weight_kept_percent": 75, "on_the_dopant_percent": 10.0, "split_between": [{"shift_eV": -1.344, "weight_percent": 19}, {"shift_eV": 0.301, "weight_percent": 75}]}, "free_electrons": {"undoped_in_a_uniform_background": {"gap_change_eV": -0.071, "fermi_level_above_the_conduction_edge_eV": 0.442, "optical_mass_in_electron_masses": 0.418, "unscreened_plasma_energy_eV": 3.02}, "undoped_with_rigid_bands": {"fermi_level_above_the_conduction_edge_eV": 0.431, "optical_mass_in_electron_masses": 0.425, "unscreened_plasma_energy_eV": 3.0, "states_at_the_fermi_level_per_eV_cm3": 1e+22}}, "scattering_potential_for_electrons_eV_ang3": 24.0, "dopant's_own_levels": [{"shell": "s", "range_at_its_few_k_points_eV": [5.12, 5.15], "on_the_dopant_percent": 35}], "energies_looked_at_eV": [0.0, 8.2], "notes": ["We couldn't follow the unfolded band at the sampled k-points, where the dopant mixes strongly with it or another band crosses it, so it's given no Fermi level or mass.", "Its k-mesh is too coarse to give a wide band's mean level or filling, and may part one such band into several entries."]}, "r²SCAN, a meta-GGA": {"k_mesh": "6×6×6, shifted off Γ", "spin": "It was started with a moment, and lost it.", "outcome": "The dopant mixes so strongly with the host's conduction band that its electrons are neither clearly free nor clearly bound, so they are given no number, Fermi level or mass.", "undoped_gap_eV": 4.331, "gap_change_eV": -0.515, "conduction_edge": {"shift_eV": -0.208, "weight_kept_percent": 86, "on_the_dopant_percent": 11.0, "split_between": [{"shift_eV": -0.266, "weight_percent": 40}, {"shift_eV": -0.158, "weight_percent": 46}]}, "valence_edge": {"shift_eV": 0.307, "weight_kept_percent": 75, "on_the_dopant_percent": 9.8, "split_between": [{"shift_eV": -1.316, "weight_percent": 19}, {"shift_eV": 0.307, "weight_percent": 75}]}, "scattering_potential_for_electrons_eV_ang3": 19.0, "dopant's_own_levels": [{"shell": "s", "lies": "in the conduction band", "mean_eV": 4.19, "range_eV": [3.6, 4.43], "filled_percent": 21, "on_the_dopant_percent": 32}], "energies_looked_at_eV": [-2.2, 7.3]}, "TASK, a meta-GGA made for band gaps": {"k_mesh": "6×6×6, shifted off Γ", "spin": "It was started with a moment, and lost it.", "outcome": "The dopant mixes so strongly with the host's conduction band that its electrons are neither clearly free nor clearly bound, so they are given no number, Fermi level or mass.", "undoped_gap_eV": 4.302, "gap_change_eV": -0.509, "conduction_edge": {"shift_eV": -0.211, "weight_kept_percent": 85, "on_the_dopant_percent": 11.0, "split_between": [{"shift_eV": -0.257, "weight_percent": 40}, {"shift_eV": -0.172, "weight_percent": 45}]}, "valence_edge": {"shift_eV": 0.298, "weight_kept_percent": 78, "on_the_dopant_percent": 8.8, "split_between": [{"shift_eV": -1.513, "weight_percent": 16}, {"shift_eV": 0.298, "weight_percent": 78}]}, "scattering_potential_for_electrons_eV_ang3": 15.0}, "LAK, a meta-GGA made for gaps and bonding": {"k_mesh": "6×6×6, shifted off Γ", "spin": "It was started with a moment, and lost it.", "outcome": "The dopant mixes so strongly with the host's conduction band that its electrons are neither clearly free nor clearly bound, so they are given no number, Fermi level or mass.", "undoped_gap_eV": 4.748, "conduction_edge": {"note": "It isn't well defined, since the dopant spreads its weight over levels that lie well apart.", "split_between": [{"shift_eV": -0.27, "weight_percent": 39}, {"shift_eV": -0.19, "weight_percent": 44}, {"shift_eV": 0.321, "weight_percent": 7}]}, "valence_edge": {"shift_eV": 0.359, "weight_kept_percent": 73, "on_the_dopant_percent": 11.0, "split_between": [{"shift_eV": -1.29, "weight_percent": 21}, {"shift_eV": 0.359, "weight_percent": 73}]}, "dopant's_own_levels": [{"shell": "s", "lies": "in the conduction band", "mean_eV": 4.51, "range_eV": [3.93, 4.74], "filled_percent": 22, "on_the_dopant_percent": 33}], "energies_looked_at_eV": [-2.3, 7.9]}, "agreement": "At the undoped lattice the gap narrows in HSE06, r²SCAN and TASK."}, "run_times": ["PBEsol relaxation of a doped cell in VASP, 6 runs (64 atoms): 88 to 300 s each on 8 vCPUs (AMD EPYC, Intel Xeon).", "r²SCAN relaxation of a doped cell in VASP, 2 runs (64 atoms): 178 to 519 s each on 8 vCPUs (AMD EPYC).", "r²SCAN relaxation of a doped cell in VASP (64 atoms): 1,701 s on 32 vCPUs (AMD EPYC).", "r²SCAN bands of the doped cell in VASP (64 atoms): 392 s on 8 vCPUs (AMD EPYC).", "r²SCAN stress of the doped cell in VASP, 2 runs (64 atoms): 426 to 469 s each on 16 vCPUs (AMD EPYC).", "r²SCAN stress of the undoped cell in VASP (64 atoms): 388 s on 8 vCPUs (AMD EPYC).", "r²SCAN relaxation of a doped cell in VASP (64 atoms): 584 s on 16 vCPUs (AMD EPYC).", "r²SCAN bands of the doped cell in VASP (64 atoms): 402 s on 16 vCPUs (AMD EPYC).", "r²SCAN bands of the undoped cell in VASP (64 atoms): 96 s on 32 vCPUs (AMD EPYC).", "r²SCAN bands of the undoped cell with carriers in a uniform background in VASP (64 atoms): 268 s on 8 vCPUs (Intel Xeon).", "TASK bands of the doped cell in VASP (64 atoms): 380 s on 16 vCPUs (AMD EPYC).", "TASK bands of the undoped cell in VASP (64 atoms): 151 s on 32 vCPUs (AMD EPYC).", "TASK bands of the undoped cell with carriers in a uniform background in VASP (64 atoms): 390 s on 8 vCPUs (AMD EPYC).", "LAK bands of the doped cell in VASP (64 atoms): 413 s on 16 vCPUs (AMD EPYC).", "LAK bands of the undoped cell in VASP (64 atoms): 108 s on 32 vCPUs (AMD EPYC).", "LAK bands of the undoped cell with carriers in a uniform background in VASP (64 atoms): 445 s on 8 vCPUs (AMD EPYC).", "HSE06 bands of the doped cell in VASP (64 atoms): 3,343 s on 32 vCPUs (AMD EPYC).", "HSE06 bands of the undoped cell in VASP (64 atoms): 1,536 s on 32 vCPUs (AMD EPYC).", "HSE06 bands of the undoped cell with carriers in a uniform background in VASP (64 atoms): 1,356 s on 32 vCPUs (AMD EPYC)."]}